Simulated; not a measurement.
{"formula": "Ba3(VO)2(PO4)4", "space_group": "P-1", "property": "point defect", "of": {"defect": "interstitial V"}, "method": {"name": "r²SCAN supercell at one k-point, searched from several starting structures in PBEsol, relaxed in VASP, given its energies by single points in our DFT code, corrected for its size, and set against HSE06's band edges", "program": "VASP 6.6.1 for the supercells' structures, with our DFT code for their energies, our DFT code for the band edges and the permittivity, and pydefect 0.10.1 for the correction", "known_error": "This sort of defect wasn't checked systematically, but donors' levels deeper than 0.1 eV were 0.4 eV from measured ones on average, and anion vacancies' 0.6 eV; formation energies were 0.5 eV off for Schottky and Frenkel pairs, nearly all in halides, and a like calculation of neutral oxygen vacancies was 0.8 eV off. All those tests but the oxygen vacancies' had VASP's energies for the supercells, and not our DFT code's. The cells weren't relaxed again in our DFT code, which would usually change the energies only slightly. A capture's relaxation and emission peak are more sensitive to that."}, "notes": ["Charges from +5 to +1 were calculated, in a supercell of 81 atoms whose images lie 10.8 Å apart. There, at one mean-value k-point, away from Γ, VASP relaxed 28 defect structures with PBEsol, and then, with r²SCAN, the best at each charge that the defect held. A relaxation stops, often at its first step in the second functional, once it is predicted to gain under 4 meV more in the first or 8 meV in the second, and that gain is counted. One that runs out of steps may have up to 50 meV left. The size correction (after Kumagai and Oba) uses a static permittivity of 8.5 to 15.4 by axis.", "The remaining notes are on the crystal's structure and ground state.", "The gap in r²SCAN is typically 20 to 30% too narrow, by our tests."], "caution": "Some of these results are doubtful; see the notes after them.", "structure": {"cell": {"a": 4.747, "b": 8.826, "c": 9.494, "alpha": 89.07, "beta": 77.82, "gamma": 79.05}, "sites": [["Ba", "1a", 0, 0, 0], ["Ba", "2i", 0.421, 0.7863, 0.412], ["V", "2i", 0.2522, 0.5998, 0.7682], ["P", "2i", 0.1906, 0.6288, 0.1348], ["P", "2i", 0.2879, 0.1492, 0.2873], ["O", "2i", -0.0031, 0.7548, 0.2378], ["O", "2i", 0.0055, 0.2041, 0.2263], ["O", "2i", 0.0543, 0.4826, 0.1317], ["O", "2i", 0.2042, 0.1006, 0.4431], ["O", "2i", 0.2399, 0.5433, 0.6098], ["O", "2i", 0.2689, 0.6865, 0.9831], ["O", "2i", 0.4417, 0.2886, 0.2932], ["O", "2i", 0.4748, 0.575, 0.1959], ["O", "2i", 0.4717, 0.0162, 0.1895]], "relaxed_in": "r²SCAN", "starting_structure": "a guess, made by putting other elements into another crystal's structure, and relaxing or resizing it with learned potentials"}, "values": {"host_band_gap_eV": 3.22, "stable_charges": [5, 4, 3, 2, 1, 0], "further_charges_may_be_stable": true, "transition_levels": [{"charges": "+5/+4", "above_valence_band_eV": null, "below_conduction_band_eV": null}, {"charges": "+4/+3", "above_valence_band_eV": null, "below_conduction_band_eV": null}, {"charges": "+3/+2", "above_valence_band_eV": 1.85, "below_conduction_band_eV": 1.36}, {"charges": "+2/+1", "above_valence_band_eV": 2.37, "below_conduction_band_eV": 0.85}, {"charges": "+1/0", "above_valence_band_eV": null, "below_conduction_band_eV": null}], "formation_energy_with_fermi_level_at_valence_band_top_eV": {"+5": null, "+4": null, "+3": -3.37, "+2": -1.51, "+1": 0.86, "0": null}, "formation_energy_with_fermi_level_in_mid_gap_eV": 1.46, "growth_for_these_energies": {"chemical_potentials_from_elements_at_0_K_eV": {"V": -6.36}, "in_equilibrium_with": ["solid Ba₂P₂O₇ from the Materials Project", "solid BaVO₂(PO₄) from the Materials Project", "solid BaV(PO₄)₂ from OQMD"]}, "unpaired_electrons": {"+5": 0, "+4": 1, "+3": 2, "+2": 3, "+1": 4}}, "ground_state": {"method": "r²SCAN", "program": "our DFT code", "energy_above_hull_meV_per_atom": 0, "magnetic_order": "none"}, "notes_on_the_results": {"notes": ["Aligned by the mean electrostatic potential, HSE06's valence-band top lies 0.78 eV below r²SCAN's, and its conduction-band bottom 0.48 eV above r²SCAN's, whose gap is 1.95 eV with the supercell's settings. Unless it is said below, a deep level stays put while those edges move, so its depth changes by that edge's shift.", "The formation energies and levels are from single points in our DFT code with r²SCAN, at the same k-point, on the structures that VASP relaxed: the perfect cell's and the defect's at charges of +5, +4, +3, +2 and +1. The elements' energies are our DFT code's too, as the chemical potentials are. The structures, the spins, the orbitals that decide which states count, the band masses and the relaxation that follows a capture are VASP's. So are r²SCAN's own gap and band edges above, and the energy by which the perfect crystal traps a carrier, which therefore compares only roughly with the energies here.", "The level (+1/0) isn't given: a further electron may well be held like the one before it, but this method can't show how deeply. It isn't known whether the defect can turn negative.", "At a charge of +3, with two unpaired electrons and 84% of the atoms' spin on three V, it has 5 O at 1.65 to 2.01 Å, and 3 O atoms have moved 0.7 to 0.8 Å off their sites. At a charge of +2, with three unpaired electrons and 89% of the atoms' spin on three V, it has 5 O at 1.68 to 2.04 Å, and 3 O atoms have moved 0.6 to 0.8 Å off their sites. At a charge of +4, with one unpaired electron and 77% of the atoms' spin on one V, it has 4 O at 1.64 to 1.98 Å, and 4 O atoms have moved 0.6 to 0.8 Å towards it. At a charge of +1, with four unpaired electrons and 85% of the atoms' spin on four V, it has 5 O at 1.69 to 2.03 Å, and 3 O atoms have moved 0.7 to 0.8 Å off their sites. At a charge of +5, it has 3 O at 1.62 to 1.89 Å, and 3 O atoms have moved 0.7 to 0.8 Å towards it.", "By these energies the crystal can't form from O₂ at 1000 K and 1 bar (−1.10 eV for O), so the growth that needs the least of that gas is taken, whether or not it is the best. From its element at 0 K, whatever else that would form, it costs 6.36 eV less.", "At a charge of +2 at least one starting structure didn't settle, or rearranged the whole cell, and is left out. Where V has a partly filled d or f shell, its levels are less sure, since r²SCAN misplaces such a shell. At a charge of +5 the correction for the cell's size is 3.2 eV. It takes the charge as a point, and hasn't been tested here at so high a charge, so what rests on that state is less sure than usual.", "These numbers aren't settled, and are only for information. With the Fermi level at the valence-band top, the formation energy came out at 3.88 eV or less at a charge of 0. A bound isn't a run's energy, but that of the next charge with a weakly bound carrier added.", "With the Fermi level near enough to the valence-band top its energy is below zero, so it would form until it had pushed the Fermi level back.", "The size correction reaches 3.2 eV, so the energy at a charge of +5 and +4 is less sure. By this method, the last hole at a charge of +5 is bound hardly more deeply, if at all, than one that traps itself in the perfect crystal, which gains 0.83 eV with its self-interaction avoided. So it may belong or pass to the host, and that charge may not be stable. Only its likeliest places were calculated, so a lower one may have been missed. Only the nearest neighbours are listed, so longer bonds may be left out. In such a compound of V, HSE06's gap may be too wide as well as too narrow, and the levels' depths err with it. The edges' error also passes into the formation energies of charged states, and of those with a shallow or localised carrier.", "At one or more charges, the potentials at the distant atoms, on which the correction for the supercell's size is aligned, disagree among themselves. So that correction is unusually uncertain there, and the values that it's likeliest to spoil aren't given."]}, "run_times": {"this_property": ["Our DFT code, r²SCAN single point (27 atoms, 36 k-points): 8 s on 16 vCPUs (Intel Xeon).", "Our DFT code, HSE06 single point with band energies (27 atoms, 36 k-points, bands at 3 k-points): 7.8 min on 32 vCPUs (Intel Xeon).", "Our DFT code, r²SCAN single point with band energies (27 atoms, 63 k-points, bands at 4 k-points): 11 s on 16 vCPUs (Intel Xeon).", "Our DFT code, r²SCAN DFPT Γ-point phonons, permittivity and Born charges with their ground state (27 atoms, 48 k-points, further k-points of its own for the field's response): 2.3 min on 16 vCPUs (Intel Xeon).", "pydefect, finite-size charge corrections, 37 runs: 2 to 4 s each on 4 vCPUs, summing to 87 s.", "Our DFT code, r²SCAN single point, 6 runs (1 k-point): from 20 s (81 atoms) to 3.3 min (82 atoms, spin-polarised, charged cell) on 4 vCPUs (Intel Xeon), summing to 12 min.", "Its runs, timed or not, include those on the perfect crystal, and any on an element, but not those behind its hull of competing phases."]}}